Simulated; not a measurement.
{"formula": "PdGeS3", "space_group": "Cmc2_1", "property": "band gap under pressure", "method": {"name": "r²SCAN+rVV10, from cells of slightly less and more volume with the shape and atoms relaxed, at 0 K", "program": "dft", "known_error": "In our tests of r²SCAN on nine mostly stiff crystals without moments, the gap's dE/d ln V was on average 1.0 eV from the measured one and its dE/dP 7 meV per GPa, though a soft crystal's error per GPa can be many times that."}, "notes": ["Its molecules, chains or layers are only weakly bound to one another, so the modulus, and any slope per GPa, is rough."], "caution": "Some of these results are doubtful; see the notes after them.", "values": {"gap_slope_with_pressure_meV_per_GPa": -173, "gap_slope_with_log_volume_eV": 3.93, "least_direct_gap_slope_with_log_volume_eV": 3.71, "hydrostatic_bulk_modulus_GPa": 22.7}, "structure": {"cell": {"a": 3.45, "b": 20.711, "c": 6.006}, "sites": [["Pd", "4a", 0, 0.172, 0], ["Ge", "4a", 0, 0.3865, 0.0457], ["S", "4a", 0, 0.0495, 0.6298], ["S", "4a", 0, 0.2942, 0.2492], ["S", "4a", 0, 0.3827, 0.6731]], "relaxed_in": "r²SCAN+rVV10", "starting_structure": "a calculated one from the Alexandria database"}, "ground_state": {"method": "r²SCAN+rVV10", "program": "dft", "energy_above_hull_meV_per_atom": 75, "band_gap_eV": 0.79, "magnetic_order": "none"}, "notes_on_the_results": {"notes": ["With 2% less and more volume (steps of 0.02 in ln V), and the shape and atoms relaxed, the pressure changes by +0.51 and −0.40 GPa, which is a bulk modulus of 22.7 GPa. Each 1% of volume changes a by 0.08%, b by 0.82% and c by 0.10%.", "The r²SCAN+rVV10 gap changes by −82 meV when squeezed and by +75 meV when stretched, so dE/d ln V is 3.93 eV and dE/dP is −172.7 meV per GPa.", "The least direct gap changes by −77 meV when squeezed and by +71 meV when stretched, so its dE/d ln V is 3.71 eV and its dE/dP is −163.0 meV per GPa.", "Its elastic constants didn't settle whether the structure is mechanically stable, and these results are for it with its symmetry kept.", "The remaining notes are on the crystal's structure and ground state.", "The crystal lies 75 meV per atom above another structure of this formula, one from the Materials Project in space group C2/m.", "At its size, the gap in r²SCAN+rVV10 is typically 20 to 40% too narrow, by our tests, and can be under half the real one."]}, "run_times": {"this_property": ["r²SCAN+rVV10 relaxation in a fixed cell, 6 runs (10 atoms, 240 k-points): from 11 s (2 steps) to 45 s (6 steps) on 16 vCPUs (Intel Xeon), summing to 2.4 min.", "r²SCAN+rVV10 single point with band energies, 3 runs (10 atoms, bands at 67 k-points): from 11 s (120 k-points) to 19 s (135 k-points) on 16 vCPUs (Intel Xeon), summing to 44 s.", "Together these used 51 vCPU-minutes."]}}